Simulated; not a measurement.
{"step": "Si3H8* → SiH3SiH2* + SiH3*", "covered_by": "F*, 16 in the cell, or 10.1 a nm²", "face": "MnP-type RhSi(011)", "about": "Part of a network of reactions for the thermal atomic layer deposition of RhSi on itself. The slab was cut from the crystal at rev-vdW-DF2's lattice (a = 5.570, b = 3.107, c = 6.393 Å), and is 7.0 Å thick, with its lowest 50% of atoms held and Si outermost. In rev-vdW-DF2 it had the lowest surface energy of 38 endings of 9 low-index faces that aren't polar, each in its smallest cell, at chemical potentials midway between those of the film's equilibria with its two neighbouring solids. In rev-vdW-DF2's tests of this slab with Cl, CO and an adatom, a finer k-mesh than the energies' moved an energy of adsorption by up to 0.02 eV (1.2%), and more held layers by 0.05 eV (3.8%), where the percentages are of those energies' mean size. The film is taken to be this form of the crystal, though it may grow in another, or be amorphous.", "method": "Plane-wave PAW DFT in our DFT code. rev-vdW-DF2 made the structures and vibrations, from starts that learned potentials proposed, and r²SCAN+rVV10, optB88-vdW and RPBE are single points on those structures. optB88-vdW is close kin to rev-vdW-DF2, so their agreement shows little. RPBE has no dispersion, so it binds large fragments too weakly, to the slab and to each other. A star marks what is adsorbed. Energies are electronic, with no zero-point energy unless they say so. PET-MAD ran with D3 dispersion. The slab is Rh48Si48, with its lowest 48 atoms held, in a cell of 1.58 nm² by 25 Å, with a dipole correction. Its k-mesh is 2×2 shifted for structures and 2×2 shifted for energies, which are extrapolated from a Gaussian smearing of 0.2 eV. Each energy had a search for lower electronic states. rev-vdW-DF2's also tested for a magnet, and the other methods have spin only where it found one. In a bond or a structure the slab's atoms are marked (s) and the layer's (l), and z is from the slab's highest atom under the layer alone. Atoms count as bonded within 1.22 times the sum of their covalent radii plus 0.1 Å, and hollows of different stacking aren't told apart. Wavenumbers are with the slab held still, so by the reduced mass the stretch of a bond to one of its atoms is too low, by up to about half where that atom is much the lighter. The layer is held still too, so the stretch of a heavy atom's bond to one of its light atoms can be several times too low. The layer's copies are spectators, and whatever the equation names is added to them. Every structure has that same count, which stay whole on the slab but are arranged anew, and its energy is taken against the layer alone, as its own search arranged it, which needn't be the lowest way. What is added can squeeze the spectators into the rest of a small cell, which can cost more than on a wide face at this coverage. Only a metal atom that is added, bare or in a complex, may bond to spectators, and not if one of its ligands is their like. Any other bond to one counts as another species, and so as another step. Whether such a layer would form, or last at a process's temperature, isn't tested here. Each reactant and product is at its lowest found, in a cell of its own with the whole layer. But Si3H8* was sought by landing the free molecule, so a lower form may lie behind a barrier. A path may pass through such a form, and the values still count from the given one.", "the_layer_alone_in_rev-vdW-DF2": {"copies_by_their_bonds": {"F to 1 Si": 13, "F to 1 Rh and 1 Si": 3}, "it_rebuilds_the_face": "It moves atoms of the slab by up to about 1.8 Å."}, "search": "The learned potential PET-MAD began 36 scans and 80 guesses with the bonds half made, and refined the lowest. DFT tried 2 of its lowest paths, and a lower one may exist. Moves between sites, of the spectators too, are taken to be faster than the step.", "known_errors": ["Against 15 barriers of small molecules on Ru, Rh, Ir and NiAl, derived from measurements (three are those of functionals that match molecular beams, one of them RPBE), the mean absolute error was 0.41 eV (46% of the mean size) in rev-vdW-DF2, 0.50 (55%) in r²SCAN+rVV10, 0.35 (39%) in optB88-vdW and 0.16 (18%) in RPBE. On average rev-vdW-DF2 put the 7 from the gas 0.56 eV (77%) too low, the 5 splittings on the surface 0.29 eV (31%) too low and the 3 recombinations 0.28 eV (22%) too high. In rev-vdW-DF2, 29 differences between them of over 0.2 eV (0.87 on average) were 58% off, and 86% had the right sign. So rev-vdW-DF2 missed our pass mark (0.2 eV and 25%, with differences under 50% off and 85% right in sign). RPBE met it. Trends between faces are barely tested. No measured case had a halogen, a precursor or a large ligand, or was on Mo or a silicide.", "That check is of clean faces. Among spectators only two values were checked, water's binding among O on Ru and CO's barrier to burning among O on Rh (with 0.44 of a layer, against the measured 0.5), and the mean absolute error was 0.18 eV (20% of the mean size) in rev-vdW-DF2, 0.33 (37%) in r²SCAN+rVV10, 0.18 (21%) in optB88-vdW and 0.27 (30%) in RPBE. These are too few for a pass.", "A lower arrangement may exist. A fragment that is no step's reactant has seldom had such a start.", "Of 161 random states and tops on covered faces, a search twice as long from another seed found one lower by over 0.1 eV for 29 (18%), by 1.12 eV at most, and only a higher one for 25. It found one for 1 of the 2 that had none.", "In 14 random cases with no spin in the narrower cells, VASP's r²SCAN+rVV10 gave the saddles' heights over their two ends within 0.008 eV of this program's on average (1.0% of their mean size), and 0.04 eV at worst."], "outcome": "On the lowest proposed path DFT couldn't converge this step's saddle, so the barrier is only an estimate, which may be too high or too low. The top is no stationary point: DFT relaxed it with its reacting coordinates held where PET-MAD's path was highest, and with springs on any other bond within the adsorbate that was about to part. ", "reaction_energy_eV": {"covered": {"rev-vdW-DF2": -1.8, "r²SCAN+rVV10": -2.06, "optB88-vdW": -1.48, "RPBE": -1.32, "range": "0.74 eV, 44% of their mean size (0.58 eV without RPBE)", "signs": "agree"}}, "in_rev-vdW-DF2": {"apart": {"Si3H8*": "H to 1 Rh (×2)", "SiH3SiH2*": "Si to 2 Rh; H to 1 Rh", "SiH3*": "Si to 2 Rh; H to 1 Rh"}, "at_the_top": {"bonds_to_the_slab_Å": {"H2–Rh(s)": [2.01], "Si5–Rh(s)": [2.46], "H6–Rh(s)": [1.72]}, "own_bonds_Å": {"Si1–H2": 1.54, "Si1–H3": 1.49, "Si1–H4": 1.48, "Si5–H6": 1.77, "Si5–H7": 1.49, "Si5–Si8": 2.39, "Si8–H9": 1.5, "Si8–H10": 1.48, "Si8–H11": 1.49}, "bader_charge_e": 0.55, "bader_charges_e": {"Si1": 2.07, "Si5": 0.92, "Si8": 2.1}, "work_function_eV": {"the_layer_alone": 6.76, "with_it": 6.04}, "wavenumbers_cm-1": "150i 51 79 100 114 121 137 169 196 284 355 393 397 455 472 482 511 643 720 813 826 844 908 911 915 1449 1754 2138 2167 2176 2199 2212 2220", "to_the_nearest_spectators_Å": ["H7–F(l) 2.15", "Si1–F(l) 2.70", "Si5–F(l) 3.03"]}}, "notes": ["Si3H8* is bound differently on the clean face (Si to 1 Rh and 1 Si; H to 1 Rh (×2); H to 1 Si (×2); Si to 1 Rh), so the two faces' values are of unlike states.", "The clean face's top is no saddle.", "In RPBE the reactant lies above the free molecule at this structure, so barriers and rates from that state mean little there."], "doubts": ["Some of these results are doubtful; see the notes after them."], "notes_on_the_results": {"doubts": ["In rev-vdW-DF2 3 of 5 starts of Si3H8* on the clean face didn't stay as they were. The lowest of those became SiH3SiHSiH3* + H*, 0.37 eV below the given state, which may be short-lived.", "On PET-MAD 14 of 48 starts of Si3H8* on the clean face broke up, so it may split as it lands. Its state is only the lowest that stayed whole.", "In rev-vdW-DF2 1 of 6 starts of SiH3SiH2* didn't stay as they were. The lowest of those moved an atom of the surface by 2.7 Å, 1.04 eV below the given state, which may be short-lived.", "SiH3*, with the layer, moves an atom of the slab by about 2.34 Å, so it doesn't simply lie on the face as that was cut.", "The top, with the layer, moves an atom of the slab by about 1.7 Å, so it doesn't simply lie on the face as that was cut."]}, "run_times": ["a search for a fragment's layers with the learned potential PET-MAD (128 atoms): 7,575 s on 16 vCPUs (AMD EPYC).", "anneals by molecular dynamics, and relaxations with a learned potential, and not DFT (112 atoms): 118 s on one shared H100.", "relaxations with a learned potential, and not DFT (112 atoms): 3 s on one shared H100.", "rev-vdW-DF2 relaxation of a slab in our DFT code, 5 runs (112 atoms): 119 to 319 s each on 16 vCPUs (AMD EPYC, Intel Xeon).", "rev-vdW-DF2 single point on a slab in our DFT code, with a search for lower electronic states, 6 runs (112 to 123 atoms): 35 to 726 s each on 16 vCPUs (AMD EPYC, Intel Xeon).", "a search for a fragment's poses with the learned potential PET-MAD (107 atoms): 366 s on 16 vCPUs (AMD EPYC).", "a search for a step's saddles with the learned potential PET-MAD, 2 runs (107 to 123 atoms): 3,406 to 5,024 s each on 16 vCPUs (AMD EPYC).", "a search for a fragment's poses among spectators with the learned potential PET-MAD (123 atoms): 1,818 s on 16 vCPUs (AMD EPYC).", "rev-vdW-DF2 search for a saddle and its ends in our DFT code, with the learned potential PET-MAD choosing the steps (123 atoms): 20,301 s on 16 vCPUs (Intel Xeon).", "r²SCAN+rVV10 single point on a slab in our DFT code, with a search for lower electronic states, 3 runs (112 to 123 atoms): 165 to 285 s each on 16 vCPUs (AMD EPYC, Intel Xeon).", "optB88-vdW single point on a slab in our DFT code, with a search for lower electronic states, 3 runs (112 to 123 atoms): 54 to 151 s each on 16 vCPUs (Intel Xeon).", "RPBE single point on a slab in our DFT code, with a search for lower electronic states, 3 runs (112 to 123 atoms): 32 to 134 s each on 16 vCPUs (AMD EPYC, Intel Xeon).", "rev-vdW-DF2 force constants of an adsorbate by finite differences in our DFT code, 2 runs (123 atoms): 790 to 2,191 s each on 16 vCPUs (Intel Xeon)."]}